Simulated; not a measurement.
{"material": "amorphous Al₀.₉Ta₀.₁O₁.₁₆N₀.₂₉ on monolayer WS₂", "family": "amorphous insulators on monolayer channels", "design": {"channel": "WS2", "host": "Al", "guest": "Ta", "share": 0.1, "nitrogen": 0.2}, "what": "one periodic stack of amorphous Al₀.₉Ta₀.₁O₁.₁₆N₀.₂₉ and monolayer WS₂, with two interfaces", "formula": "Al51Ta6W12H8N17O70S24", "method": "A stack is periodic, with one perfect trigonal prismatic sheet of 12 formula units between the two faces of a film of the insulator. The film was melted and quenched alone by the learned potential PET-MAD, with every mass set to 25 u, and four hydrogens on each face, which extra anions balance (two H₂O in an oxide). Restraints kept it within 21 Å, the anions apart, and each hydrogen on an anion near its face. That potential, with D3's dispersion, laid the sheet on the film and set the stack's height. Then r²SCAN+rVV10 relaxed its atoms for up to about eight steps at Γ, and r²SCAN at one other k-point lined up the sheet and the film's middle by the potentials at their atoms. The insulator's edges are medians over 6 cells of the glass alone, which PET-MAD quenched and r²SCAN relaxed. They are from PBE0 with 1/ε∞ of exact exchange, in one snapshot of PET-MAD's zero-point and 300 K vibrations. The sheet is cut from the 2H crystal, as r²SCAN+rVV10 relaxes that. Its edges are the free sheet's in HSE06, each moved as spin–orbit coupling moves r²SCAN's. The code is our DFT code, but for the crystal, the spin–orbit shifts and the glass's ε∞, which are VASP's.", "check_against_measurements": {"summary": "This method failed its check, against 20 barriers for holes by photoemission on MoS₂ and WS₂ of one or more layers. A change of insulator was 1.31 eV off (root mean square), where 0.5 was allowed and predicting no change gives 1.28. The values were 1.0 eV off, and the worst, one each of TiO₂ and ZnO, 2.5 eV. Three changes of channel on silica were 0.95 eV off, against 0.57. Six conduction edges by internal photoemission were from 0.4 eV too low to 1.4 eV too high. These figures are from before hydrogen was tethered to the anions in the melt. The channel's gap, which the barrier for electrons subtracts, is unchecked, as are the density, the permittivity and the bonds.", "properties": {}}, "caveats": ["The barriers rest on the dipoles of the film's faces, which the potential and the assumed amount of hydrogen set, and the standard errors leave that out. The potential feels no long-range field, and nothing keeps a film unpolarised. So a stack's barriers are for the film's middle, between faces whose own can differ by 2 eV. An insulator that is grown on a sheet may meet it quite differently, and its screening of the sheet's gap isn't included.", "A stack has a gap if r²SCAN gives it over 0.3 eV at its one k-point. The others are averaged in, and the mean is unsound if they are the majority.", "By our own rule, a cell is partly crystallised if its cations' strongest Bragg peak is over half a perfect crystal's. Glassy ones have 0.15 to 0.4 of it, and some lie between.", "The hybrid's gaps of these glasses can miss those of real films by about 2 eV either way. Silica's is 9.9 eV against a measured 8.9 (Afanas'ev and Stesmans, 2000).", "The quick quench leaves defects in some films, such as molecules of water, or silicon with under four anions."], "against_photoemission": "This very pair wasn't compared. In the check's Al₂O₃ on monolayer WS₂, the barrier for holes is 0.32 eV above one group's measured value. Nitrogen moves the valence edge, and this design may miss by another amount.", "this_stack": {"electron_barrier_ev": 1.549, "hole_barrier_ev": 2.213, "r2scan_gap_at_one_k_point_ev": 1.917}, "mean_of_all_stacks": {"electron_barrier_ev": 1.602, "hole_barrier_ev": 2.16, "percent_with_a_gap": 100.0}, "partly_crystallised": false, "strongest_bragg_peak_of_the_cations": 0.193, "closest_pair_across_without_hydrogen": {"atoms": "S–N", "angstrom": 2.94}, "hydrogens_on_no_anion": 0, "oxygens_with_two_or_more_hydrogens": 0, "quench_ps": 14.7, "structure_from_learned_potential": {"lattice_angstrom": [[10.97, 0.0, 0.0], [-5.485, 9.5, 0.0], [0.0, 0.0, 26.432]], "sites_fractional": [["W", 0.1684, 0.6524, 0.0526], ["S", 0.8359, 0.318, 0.9923], ["S", 0.8354, 0.3183, 0.1102], ["W", 0.3353, 0.9845, 0.0519], ["S", 0.0033, 0.6514, 0.9925], ["S", 0.0007, 0.6512, 0.1111], ["W", 0.1676, 0.1501, 0.0525], ["S", 0.8352, 0.8175, 0.9922], ["S", 0.8358, 0.8184, 0.1106], ["W", 0.3351, 0.4839, 0.0535], ["S", 0.0024, 0.1513, 0.9926], ["S", 0.0006, 0.1505, 0.1111], ["W", 0.5022, 0.8181, 0.0523], ["S", 0.1684, 0.4852, 0.9944], ["S", 0.167, 0.4841, 0.1118], ["W", 0.5023, 0.3177, 0.0522], ["S", 0.1691, 0.9851, 0.9926], ["S", 0.1684, 0.9838, 0.1111], ["W", 0.669, 0.6517, 0.0518], ["S", 0.3344, 0.3165, 0.9944], ["S", 0.3355, 0.317, 0.1118], ["W", 0.8353, 0.9844, 0.0515], ["S", 0.5001, 0.6496, 0.9943], ["S", 0.5029, 0.6522, 0.1117], ["W", 0.6692, 0.1515, 0.0515], ["S", 0.3358, 0.8174, 0.9931], ["S", 0.3361, 0.8191, 0.1113], ["W", 0.8359, 0.4848, 0.0515], ["S", 0.5019, 0.1513, 0.9927], ["S", 0.5028, 0.1515, 0.1108], ["W", 0.0021, 0.8176, 0.0515], ["S", 0.6679, 0.4844, 0.9924], ["S", 0.6696, 0.4861, 0.11], ["W", 0.0009, 0.3166, 0.052], ["S", 0.6679, 0.9835, 0.9924], ["S", 0.6694, 0.9856, 0.1109], ["O", 0.4219, 0.9438, 0.4566], ["Al", 0.2101, 0.6049, 0.5927], ["O", 0.1163, 0.9937, 0.5838], ["N", 0.5948, 0.3658, 0.4111], ["Al", 0.0255, 0.3309, 0.3009], ["N", 0.9073, 0.6416, 0.3696], ["N", 0.31, 0.1231, 0.3455], ["O", 0.2481, 0.1304, 0.7004], ["Al", 0.814, 0.5585, 0.541], ["O", 0.5958, 0.9993, 0.8263], ["N", 0.1252, 0.6579, 0.5418], ["O", 0.3016, 0.862, 0.7766], ["O", 0.1269, 0.4522, 0.248], ["Al", 0.1591, 0.3583, 0.6334], ["O", 0.465, 0.3281, 0.8562], ["O", 0.4064, 0.1932, 0.4713], ["Al", 0.1646, 0.9474, 0.6773], ["Al", 0.4028, 0.9339, 0.6064], ["N", 0.0211, 0.0957, 0.7663], ["Al", 0.7536, 0.1081, 0.5995], ["O", 0.5564, 0.5038, 0.6125], ["Al", 0.218, 0.1633, 0.5561], ["O", 0.6504, 0.1206, 0.3822], ["Ta", 0.7932, 0.8269, 0.5033], ["Al", 0.8649, 0.159, 0.7055], ["Al", 0.9327, 0.702, 0.2976], ["O", 0.1409, 0.6276, 0.4329], ["N", 0.0629, 0.8172, 0.8498], ["O", 0.8726, 0.4657, 0.498], ["O", 0.1522, 0.1866, 0.4987], ["O", 0.6121, 0.6136, 0.3708], ["O", 0.7808, 0.9738, 0.7086], ["Al", 0.4862, 0.9951, 0.7757], ["O", 0.1462, 0.389, 0.7533], ["O", 0.8533, 0.2186, 0.5489], ["Al", 0.807, 0.4276, 0.2659], ["O", 0.0336, 0.9964, 0.3852], ["O", 0.2977, 0.4996, 0.5841], ["Al", 0.1624, 0.6223, 0.279], ["Al", 0.4704, 0.0897, 0.5041], ["Ta", 0.7033, 0.514, 0.3566], ["O", 0.8853, 0.3803, 0.4055], ["O", 0.3264, 0.9601, 0.548], ["Al", 0.3235, 0.3686, 0.8448], ["Al", 0.4833, 0.543, 0.6641], ["O", 0.0361, 0.2011, 0.6741], ["Al", 0.9071, 0.9303, 0.7301], ["O", 0.8438, 0.2821, 0.7446], ["Al", 0.7103, 0.2772, 0.4199], ["O", 0.8879, 0.017, 0.5074], ["Al", 0.0546, 0.5227, 0.4882], ["N", 0.861, 0.9622, 0.8603], ["Al", 0.8879, 0.4153, 0.6394], ["Al", 0.5481, 0.7837, 0.7181], ["N", 0.6751, 0.445, 0.7746], ["O", 0.091, 0.2123, 0.5855], ["O", 0.8163, 0.9842, 0.6061], ["O", 0.5574, 0.7316, 0.652], ["O", 0.5143, 0.7613, 0.8901], ["O", 0.6564, 0.192, 0.4787], ["Al", 0.9993, 0.2028, 0.5225], ["N", 0.3439, 0.9837, 0.662], ["O", 0.573, 0.2952, 0.669], ["O", 0.7707, 0.8854, 0.3347], ["O", 0.3585, 0.6918, 0.2758], ["Al", 0.1821, 0.2372, 0.7306], ["O", 0.5789, 0.9645, 0.5937], ["O", 0.9875, 0.5958, 0.265], ["Al", 0.636, 0.8371, 0.6011], ["N", 0.7808, 0.4291, 0.59], ["O", 0.678, 0.3409, 0.3202], ["Al", 0.2053, 0.9439, 0.3228], ["O", 0.0698, 0.4602, 0.6279], ["O", 0.5124, 0.9248, 0.7185], ["O", 0.5579, 0.0187, 0.2874], ["O", 0.9937, 0.9303, 0.6721], ["O", 0.3868, 0.2876, 0.5729], ["O", 0.3147, 0.7556, 0.6261], ["Al", 0.4427, 0.4748, 0.5588], ["N", 0.0505, 0.1864, 0.3185], ["O", 0.0265, 0.8878, 0.2966], ["O", 0.3674, 0.5378, 0.8168], ["Al", 0.6772, 0.1733, 0.316], ["N", 0.7192, 0.3534, 0.2073], ["O", 0.4133, 0.8355, 0.3729], ["O", 0.7548, 0.5743, 0.2843], ["Al", 0.9944, 0.0471, 0.6257], ["O", 0.3435, 0.6706, 0.722], ["Al", 0.4225, 0.1488, 0.696], ["Al", 0.7508, 0.3006, 0.5333], ["O", 0.6329, 0.8047, 0.7802], ["O", 0.6264, 0.7503, 0.5438], ["Al", 0.0087, 0.5412, 0.3829], ["O", 0.3007, 0.4052, 0.6774], ["Ta", 0.0001, 0.1449, 0.8336], ["O", 0.0998, 0.5078, 0.3344], ["Ta", 0.6568, 0.8744, 0.8455], ["Al", 0.4938, 0.3004, 0.7906], ["O", 0.1725, 0.2141, 0.8646], ["N", 0.5265, 0.5842, 0.7297], ["Al", 0.2349, 0.3452, 0.4652], ["O", 0.1151, 0.7725, 0.6998], ["Al", 0.1626, 0.7413, 0.8197], ["Ta", 0.6758, 0.6168, 0.7769], ["O", 0.8493, 0.2851, 0.2869], ["O", 0.2808, 0.3008, 0.4069], ["Al", 0.0027, 0.4034, 0.78], ["Al", 0.5806, 0.3436, 0.6032], ["O", 0.1116, 0.8553, 0.4687], ["O", 0.4048, 0.453, 0.4907], ["N", 0.7073, 0.679, 0.8491], ["O", 0.0935, 0.3778, 0.4876], ["O", 0.8592, 0.4908, 0.6947], ["O", 0.8296, 0.7827, 0.4358], ["N", 0.9002, 0.7537, 0.5383], ["O", 0.2443, 0.8236, 0.2891], ["N", 0.8719, 0.7563, 0.759], ["Al", 0.901, 0.8129, 0.8392], ["Al", 0.3112, 0.8128, 0.7048], ["Al", 0.5234, 0.3864, 0.4735], ["Al", 0.3324, 0.5201, 0.75], ["O", 0.3268, 0.4695, 0.9021], ["O", 0.6447, 0.8658, 0.4348], ["Al", 0.4031, 0.2201, 0.4005], ["O", 0.8051, 0.2219, 0.6512], ["N", 0.5151, 0.1686, 0.7567], ["O", 0.1661, 0.8448, 0.3798], ["O", 0.3355, 0.3104, 0.7775], ["O", 0.2252, 0.6711, 0.8635], ["Al", 0.7056, 0.7928, 0.3895], ["O", 0.0334, 0.5836, 0.7802], ["Al", 0.1738, 0.172, 0.3609], ["Al", 0.275, 0.812, 0.4186], ["Al", 0.7009, 0.3324, 0.7276], ["O", 0.6362, 0.4868, 0.5206], ["Al", 0.0092, 0.8316, 0.4091], ["Al", 0.5574, 0.9535, 0.4141], ["O", 0.9658, 0.2962, 0.8344], ["Al", 0.9462, 0.9935, 0.3255], ["Al", 0.3487, 0.6253, 0.8706], ["O", 0.5702, 0.1945, 0.5624], ["Al", 0.4198, 0.8617, 0.3054], ["Ta", 0.1143, 0.8289, 0.5367], ["Al", 0.9604, 0.6472, 0.7322], ["H", 0.6501, 0.3799, 0.1933], ["H", 0.3977, 0.6309, 0.2749], ["H", 0.6805, 0.2496, 0.2011], ["H", 0.1184, 0.4299, 0.2124], ["H", 0.27, 0.423, 0.9311], ["H", 0.1132, 0.8683, 0.882], ["H", 0.6686, 0.6257, 0.8819], ["H", 0.5315, 0.3583, 0.8835]]}, "structure_after_r2scan": {"lattice_angstrom": [[10.97, 0.0, 0.0], [-5.485, 9.5, 0.0], [0.0, 0.0, 26.432]], "sites_fractional": [["W", 0.1799, 0.6456, 0.0569], ["S", 0.847, 0.3109, 0.9967], ["S", 0.8473, 0.3114, 0.1157], ["W", 0.3468, 0.9775, 0.0563], ["S", 0.0141, 0.6447, 0.9969], ["S", 0.0125, 0.6444, 0.1161], ["W", 0.18, 0.1439, 0.0566], ["S", 0.8473, 0.8116, 0.9964], ["S", 0.8466, 0.8112, 0.1154], ["W", 0.3475, 0.4777, 0.0571], ["S", 0.0141, 0.1446, 0.9968], ["S", 0.0129, 0.1435, 0.1159], ["W", 0.5132, 0.811, 0.0564], ["S", 0.1791, 0.4781, 0.9986], ["S", 0.1795, 0.4773, 0.116], ["W", 0.5142, 0.3115, 0.0565], ["S", 0.1802, 0.9777, 0.9969], ["S", 0.1799, 0.977, 0.1158], ["W", 0.6802, 0.645, 0.0558], ["S", 0.3469, 0.3104, 0.9977], ["S", 0.3472, 0.3105, 0.1162], ["W", 0.847, 0.9779, 0.056], ["S", 0.5125, 0.6437, 0.9974], ["S", 0.5146, 0.645, 0.116], ["W", 0.6807, 0.1448, 0.0563], ["S", 0.3464, 0.8106, 0.997], ["S", 0.3472, 0.8118, 0.1161], ["W", 0.8472, 0.4778, 0.0563], ["S", 0.5137, 0.1446, 0.997], ["S", 0.5135, 0.1441, 0.1155], ["W", 0.0133, 0.8108, 0.0562], ["S", 0.6803, 0.4777, 0.9965], ["S", 0.6812, 0.4801, 0.1149], ["W", 0.0123, 0.3097, 0.0565], ["S", 0.6798, 0.9774, 0.9968], ["S", 0.6806, 0.9779, 0.1156], ["O", 0.4186, 0.9464, 0.455], ["Al", 0.206, 0.6062, 0.5914], ["O", 0.1136, 0.9955, 0.5827], ["N", 0.5915, 0.3669, 0.4095], ["Al", 0.0225, 0.3327, 0.2993], ["N", 0.9051, 0.6451, 0.3677], ["N", 0.3075, 0.1263, 0.3435], ["O", 0.247, 0.1335, 0.6993], ["Al", 0.8123, 0.5613, 0.5397], ["O", 0.595, 0.9989, 0.8257], ["N", 0.1221, 0.6604, 0.5401], ["O", 0.3011, 0.8639, 0.7764], ["O", 0.1231, 0.4534, 0.2465], ["Al", 0.1553, 0.36, 0.6326], ["O", 0.4648, 0.3296, 0.8554], ["O", 0.4039, 0.1957, 0.4695], ["Al", 0.1632, 0.9503, 0.6767], ["Al", 0.3996, 0.9358, 0.6056], ["N", 0.0207, 0.098, 0.7651], ["Al", 0.75, 0.1102, 0.5982], ["O", 0.5529, 0.5057, 0.6107], ["Al", 0.2147, 0.1647, 0.5549], ["O", 0.6471, 0.1222, 0.3804], ["Ta", 0.7913, 0.829, 0.5027], ["Al", 0.8613, 0.1603, 0.7042], ["Al", 0.9291, 0.7037, 0.2955], ["O", 0.1377, 0.6306, 0.4313], ["N", 0.0616, 0.818, 0.8484], ["O", 0.8705, 0.4681, 0.4965], ["O", 0.1496, 0.1897, 0.4977], ["O", 0.6093, 0.6151, 0.3704], ["O", 0.7784, 0.975, 0.7079], ["Al", 0.4858, 0.997, 0.7753], ["O", 0.1464, 0.3917, 0.7534], ["O", 0.8504, 0.2202, 0.5475], ["Al", 0.8019, 0.4285, 0.2646], ["O", 0.0316, 0.9992, 0.3834], ["O", 0.2927, 0.5002, 0.5829], ["Al", 0.159, 0.6233, 0.2769], ["Al", 0.468, 0.0931, 0.5029], ["Ta", 0.7003, 0.5158, 0.3555], ["O", 0.8813, 0.3838, 0.4032], ["O", 0.3254, 0.9646, 0.547], ["Al", 0.323, 0.3694, 0.8442], ["Al", 0.48, 0.5443, 0.6629], ["O", 0.0323, 0.2034, 0.6732], ["Al", 0.9055, 0.9322, 0.7295], ["O", 0.8429, 0.2847, 0.7434], ["Al", 0.7071, 0.2788, 0.418], ["O", 0.8873, 0.019, 0.5062], ["Al", 0.0517, 0.5252, 0.4867], ["N", 0.8597, 0.964, 0.8586], ["Al", 0.8839, 0.4169, 0.6385], ["Al", 0.5466, 0.786, 0.7172], ["N", 0.6717, 0.4493, 0.7729], ["O", 0.0879, 0.2139, 0.5845], ["O", 0.8135, 0.9864, 0.605], ["O", 0.5538, 0.733, 0.6509], ["O", 0.5125, 0.7625, 0.8912], ["O", 0.654, 0.1947, 0.4769], ["Al", 0.9969, 0.2053, 0.5215], ["N", 0.3419, 0.9848, 0.6619], ["O", 0.5709, 0.2976, 0.668], ["O", 0.7687, 0.8848, 0.3333], ["O", 0.3559, 0.6937, 0.2739], ["Al", 0.1816, 0.2404, 0.7297], ["O", 0.5756, 0.9664, 0.5929], ["O", 0.9825, 0.5956, 0.2633], ["Al", 0.633, 0.8392, 0.6001], ["N", 0.7787, 0.432, 0.5886], ["O", 0.6758, 0.3424, 0.3195], ["Al", 0.2022, 0.9461, 0.3212], ["O", 0.0657, 0.4617, 0.6268], ["O", 0.5114, 0.9271, 0.718], ["O", 0.5536, 0.0207, 0.2855], ["O", 0.9924, 0.933, 0.6712], ["O", 0.3837, 0.289, 0.5712], ["O", 0.3107, 0.7573, 0.6242], ["Al", 0.436, 0.4743, 0.558], ["N", 0.0478, 0.1881, 0.3166], ["O", 0.0232, 0.8893, 0.2947], ["O", 0.3712, 0.5405, 0.8167], ["Al", 0.6741, 0.1747, 0.3141], ["N", 0.6998, 0.3449, 0.2084], ["O", 0.4097, 0.8385, 0.3711], ["O", 0.7506, 0.575, 0.283], ["Al", 0.9914, 0.0494, 0.6251], ["O", 0.3411, 0.6732, 0.7214], ["Al", 0.4213, 0.1512, 0.6953], ["Al", 0.7485, 0.3033, 0.5317], ["O", 0.6282, 0.8032, 0.7799], ["O", 0.6245, 0.7539, 0.5425], ["Al", 0.0064, 0.5444, 0.3811], ["O", 0.2972, 0.4059, 0.6761], ["Ta", 0.9984, 0.1469, 0.8321], ["O", 0.0965, 0.5102, 0.3326], ["Ta", 0.654, 0.8727, 0.8456], ["Al", 0.492, 0.3021, 0.7897], ["O", 0.1701, 0.2162, 0.8638], ["N", 0.5241, 0.5864, 0.7282], ["Al", 0.2318, 0.3475, 0.4637], ["O", 0.1132, 0.7755, 0.6993], ["Al", 0.1618, 0.7416, 0.8191], ["Ta", 0.6718, 0.6199, 0.7763], ["O", 0.8462, 0.2865, 0.2853], ["O", 0.2776, 0.3022, 0.4056], ["Al", 0.0014, 0.4055, 0.7793], ["Al", 0.5789, 0.3462, 0.6023], ["O", 0.1095, 0.8589, 0.4676], ["O", 0.4011, 0.4542, 0.4897], ["N", 0.7058, 0.6843, 0.8492], ["O", 0.0907, 0.3804, 0.4862], ["O", 0.8567, 0.4936, 0.6938], ["O", 0.8279, 0.7859, 0.4347], ["N", 0.8994, 0.7568, 0.5376], ["O", 0.2399, 0.8242, 0.2878], ["N", 0.8694, 0.7572, 0.7582], ["Al", 0.9, 0.8147, 0.8384], ["Al", 0.3101, 0.8164, 0.7047], ["Al", 0.5208, 0.3894, 0.472], ["Al", 0.3319, 0.5243, 0.7499], ["O", 0.3261, 0.4687, 0.9025], ["O", 0.6405, 0.8679, 0.433], ["Al", 0.3996, 0.2205, 0.3992], ["O", 0.8016, 0.2237, 0.65], ["N", 0.516, 0.1716, 0.756], ["O", 0.163, 0.8478, 0.3785], ["O", 0.3344, 0.3122, 0.777], ["O", 0.223, 0.6674, 0.8621], ["Al", 0.7031, 0.7948, 0.3887], ["O", 0.0312, 0.5849, 0.7793], ["Al", 0.1713, 0.175, 0.359], ["Al", 0.2718, 0.8147, 0.4172], ["Al", 0.6994, 0.3347, 0.727], ["O", 0.637, 0.4923, 0.5177], ["Al", 0.0069, 0.8352, 0.4082], ["Al", 0.5536, 0.9557, 0.4125], ["O", 0.963, 0.2974, 0.8334], ["Al", 0.9435, 0.9954, 0.3238], ["Al", 0.349, 0.6254, 0.8707], ["O", 0.5687, 0.1988, 0.5607], ["Al", 0.416, 0.8629, 0.3035], ["Ta", 0.1125, 0.8315, 0.5357], ["Al", 0.9585, 0.6497, 0.7316], ["H", 0.6093, 0.3479, 0.2051], ["H", 0.3966, 0.6341, 0.2729], ["H", 0.6748, 0.2436, 0.203], ["H", 0.1265, 0.4315, 0.2115], ["H", 0.2571, 0.4166, 0.928], ["H", 0.1142, 0.8721, 0.8799], ["H", 0.6724, 0.628, 0.8817], ["H", 0.53, 0.357, 0.883]]}, "definitions": "The barrier for holes is the channel's valence edge less the insulator's, and that for electrons is the insulator's conduction edge less the channel's. By our own rule, the glass's valence edge passes over one filled level for every 20 anions, which in oxides usually puts it 0.2 to 0.7 eV under the highest, and with nitrogen can put it further. Its conduction edge passes over up to as many empty levels that are spread over fewer than ten atoms.", "run_times": ["r²SCAN and HSE06 on the channel in our DFT code, 2 runs (3 to 12 atoms): 22 to 28 s each on 16 vCPUs (AMD EPYC, Intel Xeon).", "melt, quench and vibrations of the glass with PET-MAD, 6 runs (123 atoms): 2,243 to 3,190 s each on 4 vCPUs (AMD EPYC).", "r²SCAN relaxation of the glass in our DFT code, 6 runs (123 atoms): 158 to 555 s each on 16 vCPUs (AMD EPYC).", "levels of the glass in our DFT code, once with HSE06 and twice with dielectric-dependent PBE0, 6 runs (123 atoms): 142 to 450 s each on 16 vCPUs (AMD EPYC, Intel Xeon).", "melt and quench of the film with PET-MAD, 16 runs (152 atoms): 901 to 2,633 s each on 4 vCPUs (AMD EPYC, Intel Xeon).", "relaxation of the sheet on the film with PET-MAD and D3, 16 runs (188 atoms): 543 to 1,011 s each on 4 vCPUs (AMD EPYC).", "r²SCAN+rVV10 relaxation of the stack in our DFT code, 16 runs (188 atoms): 51 to 199 s each on 16 vCPUs (AMD EPYC, Intel Xeon)."]}